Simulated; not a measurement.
{"property": "core-level binding energies and their shifts (XPS)", "surface": "hydroxylated monoclinic HfO₂(-111), with 2.3 terminal OH and 2.3 bridging OH per nm²", "species": "SO2 (sulfur dioxide), adsorbed whole. 2 of its O are each bonded to 1 Hf of the surface; its S is bonded to 1 O of the surface.", "structure_from": "r²SCAN+rVV10 in our DFT code relaxed it, after a search with a learned potential. It's the lowest structure found in which the adsorbate stays whole, and its reactions, which may lead lower, weren't searched for. In that functional it lies at -1.72 eV from the clean slab and the free adsorbate.", "series": ["Core levels after adsorption of SO2 on hydroxylated crystalline oxides, changing the oxide", "Core levels after adsorption of SO2 on the metals, nitrides and oxides that meet in selective deposition, changing the surface", "Core levels after adsorption of SO2 on monoclinic HfO₂(-111), changing how the surface is ended"], "slab": "The slab was cut from the bulk crystal, with 3 trilayers, of which the lowest is held. Water was split on it, at places that were sought with the learned potential PET-MAD and ranked in r²SCAN+rVV10. Its back has the same ending, which is held too. Here its cell has 12 H, 80 O, 36 Hf and S in all, on 1.31 nm², which makes 0.76 of the added species per nm². A terminal OH can lean over to bridge two Hf at almost no change of energy, so an adsorbate can move it. On the like face of ZrO₂ every OH is bridging.", "definition": "A binding energy is the energy that takes one electron out of that atom's core shell, with the other electrons relaxed and the nuclei held, as in the main line of an X-ray photoelectron spectrum (XPS). It counts from the clean face's vacuum level, with the substrate's own lines held where they are on the clean face, as spectra are aligned in practice. A measured spectrum counts from the sample's Fermi level, and so lies several eV lower, so it's the distances between the lines here, the substrate's included, that compare with one. A shift is this line less the other, so that a positive one is a higher binding energy. Its initial-state part is the change in the depth of the shell's Kohn–Sham level without a hole, and its final-state part is the rest, which is negative where the hole is better screened. Satellites, multiplets and vibrations are left out.", "method": "Plane-wave PAW DFT in VASP 6.6.1, in r²SCAN, HSE06 and PBEsol, all on that one structure, with a cutoff of 450 eV, real-space projectors, Gaussian smearing of 0.05 eV, the Γ point, and the Coulomb kernel cut off across the vacuum. The PAW files are H, O, Hf_sv_GW and S_GW. Each energy is the difference of two self-consistent total energies, with and without the hole (ΔSCF). The hole is spherical and has no spin, and the rest of the core is frozen. The runs have no spin. The electron leaves the slab. Our own classical correction turns the thin slab, with a hole in every cell, into a thick solid with one hole. It treats the hole as a charge in a layered dielectric (after Komsa and Pasquarello, Phys. Rev. Lett. 110, 095505, 2013), whose permittivity is the slab's own answer to a field in r²SCAN. With a hole the bands' fillings are held, with few or no empty bands, so VASP's warnings of too few bands and of their order are expected. The energy is minimised until a step gains under 3 meV, or for at most 16 steps (twice, if those still gain over 30), in PBEsol from the ground state's orbitals, and then in each other functional from the last one's. That aims at the state which grows out of the ground state, though where the hole pulls an empty level down, electrons can drift into it. Charges are Bader's, from critic2, and count the hole's own. They're only a rough guide to a shift, since a hole makes its atom's basin swell, and the border between two atoms of one element moves easily. So a species' gain of Bader electrons overstates what the hole draws from the slab, most of all where its atom is bonded to the surface. A bond here is a distance within about 0.4 Å of the sum of two covalent radii.", "scale": "The calculation gives only differences, so each functional is made to match one measured line of each element, which no shift depends on: S 2p3/2 at 170.2 eV in H2S gas (as given by Jolly, 1980); O 1s at 539.9 eV in H2O gas (as given by Ozaki et al., 2016); Hf 4f7/2 at 14.2 eV from the Fermi level in hafnium (as given by the X-Ray Data Booklet), with HSE06 made to match r²SCAN on HfCl4 gas instead. ", "known_errors": "Our lab check was on OH, water and small molecules on oxides, half of them on TiO₂. r²SCAN missed 14 measured shifts between two lines of one element in one sample by 0.30 eV on average, or 11% of their mean size (HSE06 by 0.31 eV and PBEsol by 0.29 eV), and by 1.1 at most, and had the right sign in 14 of the 14 of 0.2 eV or more. It missed 4 distances between lines of unlike elements by 0.34 eV on average, or 0.16% (HSE06 by 0.26 eV and PBEsol by 0.53 eV), and by 0.5 at most. That met our own marks. It had no case like this one, with such a species on this sort of substrate, so these values' errors may be larger. A transition metal's own line in a compound is less sure: r²SCAN missed 6 measured shifts of Ti, Cr, Fe and Co between gases by 0.45 eV on average, or 18% (HSE06 by 0.30 eV). The scale of Hf is set in a metallic crystal, and carries over to other materials less well. On such scales r²SCAN's binding energies of gases were off from measurements by -0.1 to +0.1 eV for Sn, -1.2 to -0.3 eV for Ti, -1.1 to -0.3 eV for Cr, +0.3 to +0.4 eV for Fe and +0.2 to +0.9 eV for Co (at most 0.3%), and no other element was tested. A distance between such a line and another element's has that error too, and shifts between like compounds should be surer. On the molecules by which we chose the PAW files, r²SCAN's shifts differed on average from those of all-electron PySCF, whose whole core relaxes, by 0.29 eV for S (6%; 6 molecules; 0.05 eV in the final-state part alone), 0.03 eV for O (2%; 8 molecules; 0.05 eV in the final-state part alone) and 0.04 eV for Hf (2%; 3 molecules; 0.25 eV in the final-state part alone). In tests on a few insulators and semiconductors, a line moved by 0.03 eV on average and 0.16 at most with the holes twice as far apart, at the same coverage (21 holes, in PBEsol); by 0.03 eV on average and 0.10 at most with a thicker slab (9 holes, in PBEsol); by 0.01 eV on average and 0.08 at most with a finer k-mesh (15 holes, in PBEsol); by 0.03 eV on average and 0.13 at most with a cutoff of 600 eV and exact projectors (9 holes, in r²SCAN). Between our thin slabs of one compound, the distance of the substrate's own lines from each other varies by up to about 0.4 eV (0.7 in SrTiO₃). No shift of a surface species from a free molecule was checked against measurements, and such a one also has the error of the face's vacuum level. The lines are for this coverage, and include the field of the species in the other cells. In three PBEsol tests outside metals, a quarter of the coverage moved a line by 0.14 to 0.37 eV, or 14 to 27% of the species' change to the vacuum level. A line also depends on its structure: bonds 0.02 Å shorter moved one molecule's Hf 4f by 0.22 eV.", "substrate": {"about": "Its own lines are of a hole on one atom near the clean slab's middle, which is only 5 Å under its outermost atoms, moved by their initial-state shifts to the mean of that element's atoms there.", "binding_energy_eV": {"Hf 4f7/2": {"r²SCAN": 21.33, "HSE06": 21.31, "PBEsol": 20.97}, "O 1s": {"r²SCAN": 535.2, "HSE06": 535.2, "PBEsol": 535.35}}, "standard_deviation_of_those_atoms'_levels_in_r²SCAN_eV": {"Hf": 0.05, "O": 0.21}, "electronic_permittivity_in_the_slab's_middle_in_r²SCAN": 4.5, "change_of_the_vacuum_level_from_the_clean_face's_in_r²SCAN_eV": 0.22}, "lines": [{"line": "S 2p3/2", "atom": "S1", "which_is": "S in SO2, bonded to 2 O, and to O of the surface", "atoms_like_it_with_itself": 1, "bond_lengths_ang": {"O": [1.51, 1.51], "surface O": [1.65]}, "height_over_the_clean_face's_outermost_heavy_atom_ang": 0.6, "doubt": "Its energy was slow to settle, probably as electrons drifted into a level that the hole pulls down. So every functional's value may include some or all of that transfer, and a measured line may be split, or lie higher. ", "binding_energy_eV": {"r²SCAN": 172.47, "HSE06": 172.74, "PBEsol": 172.17}, "shifts": [{"from": "free SO2's S bonded to 2 O", "eV": {"r²SCAN": -2.28, "HSE06": -2.23, "PBEsol": -2.36}, "initial-state_part_in_r²SCAN_eV": -0.05, "final-state_part_in_r²SCAN_eV": -2.23}], "in_r²SCAN": {"bader_charge_without_and_with_the_hole_e": [2.49, 1.99], "species'_gain_of_bader_electrons_with_the_hole": 0.61, "correction_for_the_hole's_images_already_included_eV": 2.48}}, {"line": "O 1s", "atom": "O2", "which_is": "O in SO2, bonded to S, and to Hf of the surface", "atoms_like_it_with_itself": 2, "bond_lengths_ang": {"S": [1.51], "surface Hf": [2.25]}, "height_over_the_clean_face's_outermost_heavy_atom_ang": 0.4, "binding_energy_eV": {"r²SCAN": 536.77, "HSE06": 536.78, "PBEsol": 536.81}, "shifts": [{"from": "the substrate's own line", "eV": {"r²SCAN": 1.56, "HSE06": 1.59, "PBEsol": 1.46}, "initial-state_part_in_r²SCAN_eV": 0.76, "final-state_part_in_r²SCAN_eV": 0.8}, {"from": "free SO2's O bonded to S", "eV": {"r²SCAN": -3.1, "HSE06": -3.06, "PBEsol": -3.12}, "initial-state_part_in_r²SCAN_eV": -1.2, "final-state_part_in_r²SCAN_eV": -1.9}], "in_r²SCAN": {"bader_charge_without_and_with_the_hole_e": [-1.31, -0.75], "species'_gain_of_bader_electrons_with_the_hole": 0.3, "correction_for_the_hole's_images_already_included_eV": 2.48}}, {"line": "Hf 4f7/2", "atom": "Hf3", "which_is": "surface Hf bonded to 6 O, and to O of the species", "atoms_like_it_with_itself": 2, "bond_lengths_ang": {"O": [2.02, 2.06, 2.11, 2.12, 2.17, 2.51], "species O": [2.25]}, "height_over_the_clean_face's_outermost_heavy_atom_ang": -1.6, "binding_energy_eV": {"r²SCAN": 21.63, "HSE06": 21.65, "PBEsol": 21.25}, "shifts": [{"from": "the substrate's own line", "eV": {"r²SCAN": 0.3, "HSE06": 0.34, "PBEsol": 0.28}, "initial-state_part_in_r²SCAN_eV": 0.15, "final-state_part_in_r²SCAN_eV": 0.15}], "in_r²SCAN": {"bader_charge_without_and_with_the_hole_e": [2.67, 2.82], "range_of_the_like_atoms'_initial-state_shifts_from_this_one_eV": [0.0, 0.11], "correction_for_the_hole's_images_already_included_eV": 2.27}}, {"line": "O 1s", "atom": "O4", "which_is": "surface O bonded to 3 Hf, and to S of the species", "atoms_like_it_with_itself": 1, "bond_lengths_ang": {"Hf": [2.12, 2.37, 2.51], "species S": [1.65]}, "height_over_the_clean_face's_outermost_heavy_atom_ang": -1.0, "binding_energy_eV": {"r²SCAN": 537.04, "HSE06": 537.07, "PBEsol": 537.07}, "shifts": [{"from": "the substrate's own line", "eV": {"r²SCAN": 1.84, "HSE06": 1.87, "PBEsol": 1.73}, "initial-state_part_in_r²SCAN_eV": 1.44, "final-state_part_in_r²SCAN_eV": 0.4}], "in_r²SCAN": {"bader_charge_without_and_with_the_hole_e": [-1.33, -0.81], "correction_for_the_hole's_images_already_included_eV": 2.38}}], "agreement_of_the_functionals": {"shifts_whose_sign_they_agree_on": 5, "shifts_whose_sign_they_disagree_on": 0, "their_mean_span": "0.10 eV, or 6% of the shifts' mean size"}, "clean_face's_top_atoms'_binding_energies_in_r²SCAN_eV": ["O bonded to H and Hf, 0.0 Å deep: 535.96", "Hf bonded to 7 O, 1.9 Å deep: 21.28", "Hf bonded to 7 O, 2.2 Å deep: 21.59", "O bonded to H and 2 Hf, 0.6 Å deep: 536.22", "O bonded to 3 Hf, 1.3 Å deep: 534.75", "O bonded to 3 Hf, 1.2 Å deep: 535.15", "Hf bonded to 6 O, 1.9 Å deep: 21.52", "O bonded to 4 Hf, 2.8 Å deep: 535.51", "O bonded to 3 Hf, 2.0 Å deep: 534.75", "O bonded to 3 Hf, 1.7 Å deep: 535.11", "O bonded to 3 Hf, 3.2 Å deep: 535.19"], "structure": {"about": "In Å, with z along the outward normal. The atoms with lines are numbered, and the rest of the species and the slab's nearest atoms follow.", "cell_ang": [[11.87, 0.0, 0.0], [-4.945, 11.033, 0.0], [0.0, 0.0, 22.0]], "atoms": ["S1 0.00 0.00 0.00", "O2 0.99 1.12 -0.21", "Hf3 0.85 -2.05 -2.16", "O4 -0.52 -0.03 -1.57", "O 0.66 -1.36 -0.04", "O 1.80 -2.94 -3.71", "O 1.94 -0.35 -2.54", "O 2.61 -2.80 -1.25", "Hf -2.19 -0.04 -2.87", "O -0.14 -3.90 -1.93", "O -0.96 -1.83 -3.33", "Hf 1.00 1.57 -2.41", "O -1.10 1.89 -3.22", "H 3.05 -2.05 -0.78", "H -2.65 1.73 -0.85", "H -1.03 3.13 -0.07", "O -3.18 0.97 -1.24", "O 0.52 3.56 -1.94", "O 2.97 2.05 -2.35", "O 3.78 -0.46 -0.62", "Hf 3.56 -3.77 -2.84", "O -3.32 -1.64 -2.34", "Hf -2.20 -3.48 -2.53", "O -1.82 3.19 -0.62", "O 1.02 1.28 -4.45"]}, "run_times": ["the ground state of a slab in VASP, in PBEsol and then r²SCAN and then HSE06, with its answer to a field (129 atoms): 2,549 s on 16 vCPUs (AMD EPYC).", "a core hole of a slab in VASP, in PBEsol and then r²SCAN and then HSE06, 4 runs (129 atoms): 1,826 to 2,708 s each on 16 vCPUs (AMD EPYC, Intel Xeon)."]}